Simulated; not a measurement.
{"property": "adsorption energy beyond DFT", "adsorbate": "HBr", "adsorbate_name": "hydrogen bromide", "adsorbate_formula": "HBr", "surface": "amorphous SiO₂ with 4.1 OH per nm²", "series": ["Adsorption of the hydrides of Ge, As, Se and Br on amorphous SiO₂ with 4.1 OH per nm², changing the element", "Adsorption of the hydrogen halides on amorphous SiO₂ with 4.1 OH per nm², changing the halogen", "Adsorption of HBr on hydroxylated amorphous oxides, changing the oxide", "Adsorption of HBr on hydroxylated SiO₂, changing its form and face", "Adsorption of HBr on the metals, nitrides and oxides that meet in selective deposition, changing the surface", "Adsorption of HBr on amorphous SiO₂, changing how the surface is ended"], "definition": "The energy of the slab with one adsorbate, less those of the relaxed clean slab and the free adsorbate, so that a negative one means binding. It has no zero-point, thermal or spin–orbit term.", "slab": "The slab was cut from a glass that the learned potential PET-MAD-S 1.6 quenched from the melt, and that r²SCAN+rVV10 relaxed to zero stress. Its lower part is held, and the cut bonds there are capped with H or OH. That potential chose which silanols to condense, and annealed the top, and r²SCAN+rVV10 then chose among several forms. Its cell has 60 O, 29 Si and 12 H, and one adsorbate on one side, which is 0.69 per nm².", "structures": "A value beyond DFT is from single points on r²SCAN+rVV10's lattice and structures, and not at its own minimum. The structure with the adsorbate is the lowest found in which it stays whole, from poses that learned potentials proposed. No atom of it is within bonding distance of the surface. It donates 1 hydrogen bond and accepts 1 hydrogen bond.", "methods": {"RPA": "Exact exchange and the RPA's correlation on PBEsol's orbitals, with PAW, cutoffs of 570 eV for the orbitals and 200 eV for the response, and the DFT code's own corrections for that cutoff and for the mesh. It takes the whole slab, without spin, in a cell 24 Å high, with the Γ point, and the free adsorbate in a box. rSE adds renormalised single excitations.", "CCSD(T)-corrected": "The slab's value in RPA+rSE, plus CCSD(T)'s less RPA+rSE's on the slab's atoms that lie round the adsorbate, which are cut alike from the clean slab. With H on their 12 cut bonds they make a cluster of 2 separate pieces, H10O8Si5 and H6O3Si2. CCSD(T) is MP2, extrapolated from triple- and quadruple-zeta sets with half of the counterpoise correction, plus its difference from MP2 in the smaller set, with frozen cores, frozen natural orbitals and a tolerance of 1 meV. The sets are correlation-consistent, with diffuse functions on Br and O, and core–valence ones on Br, with a pseudopotential past Ni. The cluster's RPA is extrapolated like its MP2, and its functionals take the larger set.", "the functionals": "Plane-wave PAW DFT, with a dipole correction and Gaussian smearing of 0.01 eV, extrapolated to none. r²SCAN+rVV10 relaxed the slabs at a cutoff of 570 eV with the Γ point. rev-vdW-DF2, RPBE-D3, HSE06-D3 and ωB97M-V are self-consistent single points on those structures, at 510 eV (570 for ωB97M-V). D3 is the dftd3 library's, with zero damping for RPBE and Becke–Johnson damping for HSE06. The free adsorbate is in a box, at Γ. The DFT code's cutoffs are the middle of a smooth edge, and its single points have its search for lower electronic states. The slab's runs have no spin, and that with the adsorbate was tested for a magnetic state."}, "known_errors": {"beyond DFT": "This sort of face and adsorbate is unchecked against measurements. Against 14 measured energies of small molecules on hydroxylated silica, CCSD(T)-corrected erred by 0.43 eV (79%) on average, nearly all by binding too strongly, which missed our marks; r²SCAN+rVV10 erred by 0.51 eV (95%) in the same cases. All but one set a powder against the best site of one patch of glass, which is a hollow or a strained Si. In tests of convergence alone, a finer mesh or a higher response cutoff moved the RPA by 0.01 eV (1%) on average. A larger cluster moved the corrected value by 0.01 eV (1%). It also keeps the difference between RPA+rSE in plane waves and in Gaussians, which was 0.02 eV (2%) on average and 0.09 eV at most.", "the functionals": "Against 14 measured energies of small molecules on hydroxylated silica, r²SCAN+rVV10 failed our check. It missed them by 0.51 eV on average (95% of their mean), mostly binding too strongly, and changes between like cases by 0.30 eV (326%). The other methods' errors in the energies were 83% in rev-vdW-DF2, 78% in RPBE-D3, 101% in HSE06-D3 and 93% in ωB97M-V. All but one of those cases set a powder against the best site of a small patch of glass, which has deep hollows and strained Si. They leave out additions across a Si–O bond, by a rule made after the first results. On quartz, the one crystal, r²SCAN+rVV10's error was 5%. None of those adsorbates had Br. In 76 adsorptions of molecules on silicon and, less often, its oxide and nitride, mostly weak ones, the mean differences from our values corrected to CCSD(T) were 8% (0.05 eV) for r²SCAN+rVV10, 10% for rev-vdW-DF2, 12% for ωB97M-V, 15% for RPBE-D3 and 17% for HSE06-D3. In 70 random cases, two searches that were at least as thorough as this one differed by over 0.05 eV in five (by up to 1.2 eV, or about 50%), and in a sixth only one of them found a minimum with the molecule whole. So a lower structure is missed in a few per cent or more. In 25 cases, 1.3 to 2 times the area moved the energy by 0.02 eV on average (1%), and 0.19 at most. In 27 cases on nine crystalline faces, a slab half as thick again moved it by 0.01 eV on average (1%) and 0.08 at most, but on rutile TiO₂(110) the thickness moved it by up to 0.3 eV (12%). "}, "notes": ["This is one patch of 1.5 nm² of one glass, whose sites differ from each other and from other patches'. It has strained small rings, and hollows about 5 Å deep.", "The energies here count from a higher, metastable form."], "adsorption_energy_eV": {"CCSD(T)-corrected": -0.34, "RPA+rSE": -0.37, "RPA": -0.26, "r²SCAN+rVV10": -0.49, "rev-vdW-DF2": -0.44, "RPBE-D3": -0.42, "HSE06-D3": -0.48, "ωB97M-V": -0.35}, "agreement": "All the methods agree on the sign.", "by_how_much_each_binds_more_than_that_CCSD(T)_value_percent": {"RPA+rSE": 9, "RPA": -24, "r²SCAN+rVV10": 44, "rev-vdW-DF2": 29, "RPBE-D3": 24, "HSE06-D3": 41, "ωB97M-V": 3}, "parts_of_RPA+rSE_eV": {"without_correlation": 0.3, "RPA_correlation": -0.56, "single_excitations": -0.11}, "the_cluster": {"adsorption_energy_on_it_alone_eV": {"r²SCAN+rVV10": -0.44, "ωB97M-V": -0.31, "Hartree–Fock": 0.2, "MP2": -0.38, "RPA": -0.22, "RPA+rSE": -0.34, "CCSD(T)": -0.31}, "the_slab's_CCSD(T)_value_with_r²SCAN+rVV10_in_place_of_RPA+rSE_eV": -0.36, "whole_counterpoise_correction_of_extrapolated_MP2_eV": 0.01, "largest_T1_diagnostic": 0.012, "structure": {"about": "In Å, with z along the outward normal. The cluster's last 12 H are its caps.", "adsorbate": ["Br 0.00 0.00 0.00", "H -1.21 -0.05 -0.88"], "cluster": ["O -0.71 0.50 -6.31", "Si 0.70 -0.33 -6.16", "Si -2.14 -0.24 -6.09", "O -2.62 0.09 -4.57", "O 0.96 -0.88 -4.68", "O 0.80 -3.52 -4.23", "Si -3.62 -3.44 -3.71", "O -0.06 4.51 -3.35", "Si 0.57 -2.02 -3.60", "Si -1.53 3.79 -3.37", "Si -2.35 -0.84 -3.25", "O -3.52 -1.94 -3.14", "O -0.99 -1.73 -3.26", "Si 1.43 3.94 -3.24", "O 1.50 -1.94 -2.29", "H 1.20 -1.39 -1.55", "O -1.43 2.44 -2.47", "H -0.54 2.29 -2.09", "O -2.38 0.12 -1.94", "H -2.21 1.08 -2.14", "O 1.32 2.67 -2.23", "H 2.08 2.23 -1.85", "H 0.60 -1.48 -7.10", "H 1.87 0.51 -6.50", "H -3.13 -0.07 -7.18", "H -1.83 -1.69 -6.05", "H 1.42 -3.89 -4.85", "H -3.69 -3.40 -5.19", "H -4.89 -3.99 -3.19", "H -2.54 -4.36 -3.26", "H -1.80 3.41 -4.78", "H -2.57 4.67 -2.78", "H 1.91 3.51 -4.58", "H 2.35 4.98 -2.71"]}}, "run_times": ["r²SCAN+rVV10 and ωB97M-V on capped clusters or the free adsorbate, in a quadruple-zeta basis, in the DFT code (36 atoms): 8 s on one H200.", "r²SCAN+rVV10 and ωB97M-V on capped clusters or the free adsorbate, in a quadruple-zeta basis, in the DFT code (2 atoms): 5 s on 16 vCPUs (AMD EPYC).", "MP2 on capped clusters or the adsorbate, in triple- and quadruple-zeta bases, in the DFT code (36 atoms): 96 s on one H200.", "MP2 on capped clusters or the adsorbate, in triple- and quadruple-zeta bases, in the DFT code (2 atoms): 8 s on 16 vCPUs (AMD EPYC).", "the RPA on PBEsol's orbitals, for capped clusters or the adsorbate, in triple- and quadruple-zeta bases, in the DFT code (36 atoms): 94 s on one H200.", "the RPA on PBEsol's orbitals, for capped clusters or the adsorbate, in triple- and quadruple-zeta bases, in the DFT code (2 atoms): 7 s on 16 vCPUs (AMD EPYC).", "CCSD(T) on capped clusters or the free adsorbate, in a triple-zeta basis, in the DFT code (36 atoms): 36 s on one H200.", "CCSD(T) on capped clusters or the free adsorbate, in a triple-zeta basis, in the DFT code (2 atoms): 6 s on 16 vCPUs (Intel Xeon).", "the RPA on PBEsol's orbitals, in the DFT code, 2 runs (101 to 103 atoms): 67 to 87 s each on one H200.", "the RPA on PBEsol's orbitals, for the free adsorbate, in the DFT code (2 atoms): 16 s on one H200."]}